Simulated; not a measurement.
{"series": "The ions of TiF2(OH)ₙ, in the gas", "what_changes": "the number of OH ligands, n", "about": "These values are gathered from the members' own records, and the series may have further members that aren't given here. A pair of members is compared in the methods that have both. The methods disagree on it if two put it in opposite orders, each by more than any stated margin, and it's otherwise too close to tell if one is within that margin. Signs are counted likewise. A percentage is null where the mean size is within the margin. Agreement between methods doesn't show that they're right.", "quantities": [{"quantity": "the vertical ionisation energy, in eV", "methods_and_checks": ["Single points in PySCF, in a triple-zeta basis with diffuse functions (quadruple zeta for CCSD(T)), on ωB97X-D3(BJ) structures, with a shared spin–orbit shift and, unless the value is vertical, zero-point energy. A member may never have been made. The check that follows covers only the members that are marked as within it. On 24 measured vertical ionisation energies of transition metals' compounds (d⁰ and d¹⁰ halides and oxides, metallocenes and two carbonyls), ωB97M-V is off by a mean of 0.22 eV (2.3%), which passes the limit of 5% that was set beforehand, as do its trends."], "members": [{"member": "TiF2", "note": "It's within the check.", "ωB97M-V": 8.05, "PBE0-D3(BJ)": 8.13, "r²SCAN-D4": 8.08, "B2GP-PLYP-D3(BJ)": 8.08, "CCSD(T)": 8.08}, {"member": "TiF2(OH)", "note": "CCSD(T) is unsure, since its triples move it by 0.63 eV for this value.", "ωB97M-V": 9.09, "PBE0-D3(BJ)": 9.01, "r²SCAN-D4": 8.66, "B2GP-PLYP-D3(BJ)": 8.89, "CCSD(T)": 8.96}, {"member": "TiF2(OH)2", "ωB97M-V": 12.52, "PBE0-D3(BJ)": 12.22, "r²SCAN-D4": 11.9, "B2GP-PLYP-D3(BJ)": 12.52, "CCSD(T)": 12.58}], "agreement": {"margin": 0.05, "all methods": {"on_each_member's_sign": {"agree": 3, "disagree": 0}, "on_each_pair's_order": {"agree": 3, "disagree": 0}}, "PBE0-D3(BJ) against ωB97M-V": {"on_each_member's_sign": {"agree": 3, "disagree": 0}, "on_each_pair's_order": {"agree": 3, "disagree": 0}, "mean_difference": -0.1, "mean_absolute_difference_as_percent_of_the_mean_size": 1.6, "mean_absolute_difference_in_changes_between_members_as_percent_of_their_mean_size": 8.5}, "r²SCAN-D4 against ωB97M-V": {"on_each_member's_sign": {"agree": 3, "disagree": 0}, "on_each_pair's_order": {"agree": 3, "disagree": 0}, "mean_difference": -0.34, "mean_absolute_difference_as_percent_of_the_mean_size": 3.6, "mean_absolute_difference_in_changes_between_members_as_percent_of_their_mean_size": 14.5}, "B2GP-PLYP-D3(BJ) against ωB97M-V": {"on_each_member's_sign": {"agree": 3, "disagree": 0}, "on_each_pair's_order": {"agree": 3, "disagree": 0}, "mean_difference": -0.0567, "mean_absolute_difference_as_percent_of_the_mean_size": 0.8, "mean_absolute_difference_in_changes_between_members_as_percent_of_their_mean_size": 5.1}, "CCSD(T) against ωB97M-V": {"on_each_member's_sign": {"agree": 3, "disagree": 0}, "on_each_pair's_order": {"agree": 3, "disagree": 0}, "mean_difference": -0.0133, "mean_absolute_difference_as_percent_of_the_mean_size": 0.7, "mean_absolute_difference_in_changes_between_members_as_percent_of_their_mean_size": 4.3}}}, {"quantity": "the adiabatic ionisation energy, in eV", "methods_and_checks": ["Single points in PySCF, in a triple-zeta basis with diffuse functions (quadruple zeta for CCSD(T)), on ωB97X-D3(BJ) structures, with a shared spin–orbit shift and, unless the value is vertical, zero-point energy. A member may never have been made. Each ion has the lowest form that any start reached. Other isomers weren't searched for, and may lie lower. The check that follows covers only the members that are marked as within it. On 23 measured adiabatic ionisation energies of transition metals' compounds (small oxides, carbonyls, Cp compounds and three monofluorides), ωB97M-V is off by a mean of 0.22 eV (2.9%), which passes the limit of 5% that was set beforehand, as do its trends."], "members": [{"member": "TiF2", "ωB97M-V": 7.85, "PBE0-D3(BJ)": 7.89, "r²SCAN-D4": 7.87, "B2GP-PLYP-D3(BJ)": 7.89, "CCSD(T)": 7.88}, {"member": "TiF2(OH)", "ωB97M-V": 8.72, "PBE0-D3(BJ)": 8.61, "r²SCAN-D4": 8.32, "B2GP-PLYP-D3(BJ)": 8.58, "CCSD(T)": 8.64}, {"member": "TiF2(OH)2", "ωB97M-V": 11.42, "PBE0-D3(BJ)": 11.32, "r²SCAN-D4": 11.26, "B2GP-PLYP-D3(BJ)": 11.42, "CCSD(T)": 11.49}], "agreement": {"margin": 0.05, "all methods": {"on_each_member's_sign": {"agree": 3, "disagree": 0}, "on_each_pair's_order": {"agree": 3, "disagree": 0}}, "PBE0-D3(BJ) against ωB97M-V": {"on_each_member's_sign": {"agree": 3, "disagree": 0}, "on_each_pair's_order": {"agree": 3, "disagree": 0}, "mean_difference": -0.0567, "mean_absolute_difference_as_percent_of_the_mean_size": 0.9, "mean_absolute_difference_in_changes_between_members_as_percent_of_their_mean_size": 4.2}, "r²SCAN-D4 against ωB97M-V": {"on_each_member's_sign": {"agree": 3, "disagree": 0}, "on_each_pair's_order": {"agree": 3, "disagree": 0}, "mean_difference": -0.18, "mean_absolute_difference_as_percent_of_the_mean_size": 2.1, "mean_absolute_difference_in_changes_between_members_as_percent_of_their_mean_size": 11.8}, "B2GP-PLYP-D3(BJ) against ωB97M-V": {"on_each_member's_sign": {"agree": 3, "disagree": 0}, "on_each_pair's_order": {"agree": 3, "disagree": 0}, "mean_difference": -0.0333, "mean_absolute_difference_as_percent_of_the_mean_size": 0.6, "mean_absolute_difference_in_changes_between_members_as_percent_of_their_mean_size": 5.0}, "CCSD(T) against ωB97M-V": {"on_each_member's_sign": {"agree": 3, "disagree": 0}, "on_each_pair's_order": {"agree": 3, "disagree": 0}, "mean_difference": 0.00667, "mean_absolute_difference_as_percent_of_the_mean_size": 0.6, "mean_absolute_difference_in_changes_between_members_as_percent_of_their_mean_size": 4.2}}}, {"quantity": "the adiabatic electron affinity, in eV", "methods_and_checks": ["Single points in PySCF, in a triple-zeta basis with diffuse functions (quadruple zeta for CCSD(T)), on ωB97X-D3(BJ) structures, with a shared spin–orbit shift and, unless the value is vertical, zero-point energy. A member may never have been made. Each ion has the lowest form that any start reached. Other isomers weren't searched for, and may lie lower. The check that follows covers only the members that are marked as within it. On 36 measured adiabatic electron affinities of transition metals' compounds (mostly oxides and carbonyls, with only two halides), ωB97M-V is off by a mean of 0.20 eV (9.8%), which passes the limit of 12% that was set beforehand, as do its trends."], "members": [{"member": "TiF2", "ωB97M-V": 1.07, "PBE0-D3(BJ)": 0.84, "r²SCAN-D4": 0.83, "B2GP-PLYP-D3(BJ)": 0.99, "CCSD(T)": 1.1}, {"member": "TiF2(OH)", "note": "In the reference determinant of CCSD(T), TiF2(OH)⁻ is a mixture of spins (⟨S²⟩ is 0.56, against 0.00 for a pure singlet), which makes CCSD(T) less sure.", "ωB97M-V": 0.7, "PBE0-D3(BJ)": 0.56, "r²SCAN-D4": 0.58, "B2GP-PLYP-D3(BJ)": 0.58, "CCSD(T)": 0.65}, {"member": "TiF2(OH)2", "ωB97M-V": 1.05, "PBE0-D3(BJ)": 0.87, "r²SCAN-D4": 0.54, "B2GP-PLYP-D3(BJ)": 0.89, "CCSD(T)": 0.92}], "agreement": {"margin": 0.05, "all methods": {"on_each_member's_sign": {"agree": 3, "disagree": 0}, "on_each_pair's_order": {"agree": 1, "disagree": 0, "too_close_to_tell": 2}}, "PBE0-D3(BJ) against ωB97M-V": {"on_each_member's_sign": {"agree": 3, "disagree": 0}, "on_each_pair's_order": {"agree": 2, "disagree": 0, "too_close_to_tell": 1}, "mean_difference": -0.183, "mean_absolute_difference_as_percent_of_the_mean_size": 19.5, "mean_absolute_difference_in_changes_between_members_as_percent_of_their_mean_size": 24.3}, "r²SCAN-D4 against ωB97M-V": {"on_each_member's_sign": {"agree": 3, "disagree": 0}, "on_each_pair's_order": {"agree": 1, "disagree": 0, "too_close_to_tell": 2}, "mean_difference": -0.29, "mean_absolute_difference_as_percent_of_the_mean_size": 30.9, "mean_absolute_difference_in_changes_between_members_as_percent_of_their_mean_size": 105.4}, "B2GP-PLYP-D3(BJ) against ωB97M-V": {"on_each_member's_sign": {"agree": 3, "disagree": 0}, "on_each_pair's_order": {"agree": 2, "disagree": 0, "too_close_to_tell": 1}, "mean_difference": -0.12, "mean_absolute_difference_as_percent_of_the_mean_size": 12.8, "mean_absolute_difference_in_changes_between_members_as_percent_of_their_mean_size": 21.6}, "CCSD(T) against ωB97M-V": {"on_each_member's_sign": {"agree": 3, "disagree": 0}, "on_each_pair's_order": {"agree": 2, "disagree": 0, "too_close_to_tell": 1}, "mean_difference": -0.05, "mean_absolute_difference_as_percent_of_the_mean_size": 7.4, "mean_absolute_difference_in_changes_between_members_as_percent_of_their_mean_size": 43.2}}}, {"quantity": "the peak of the total cross section for ionisation by electrons, in Å²", "methods_and_checks": ["The binary-encounter-Bethe (BEB) model, on PySCF's Hartree–Fock orbitals with its threshold moved to DFT's ionisation energy, or on G₀W₀'s levels from ωB97X-D3(BJ). Both have core potentials beyond Ne. On 1 measured peak cross section of a transition metal's compound, BEB on Hartree–Fock's levels is off by 0.30 Å² (2.0%), but that is too few to judge."], "members": [{"member": "TiF2", "BEB on Hartree–Fock's levels": 5.23, "BEB on G₀W₀'s levels": 6.34}, {"member": "TiF2(OH)", "BEB on Hartree–Fock's levels": 6.63, "BEB on G₀W₀'s levels": 7.91}, {"member": "TiF2(OH)2", "BEB on Hartree–Fock's levels": 8.18, "BEB on G₀W₀'s levels": 9.65}], "agreement": {"BEB on G₀W₀'s levels against BEB on Hartree–Fock's levels": {"on_each_member's_sign": {"agree": 3, "disagree": 0}, "on_each_pair's_order": {"agree": 3, "disagree": 0}, "mean_difference": 1.29, "mean_absolute_difference_as_percent_of_the_mean_size": 19.3, "mean_absolute_difference_in_changes_between_members_as_percent_of_their_mean_size": 12.2}}}, {"quantity": "the mean static electronic polarisability, in Å³", "methods_and_checks": ["ωB97M-V without its VV10 term, in PySCF, with all electrons in x2c-TZVPPall and diffuse functions. The polarisability is the electronic part alone, from the dipole in small static fields. The check that follows covers only the members that are marked as within it. On 16 measured polarisabilities (of hydrides, halides, three metallocenes and OsO4), ωB97M-V is off by a mean of 0.31 Å³ (3.6%), which passes the limit of 6% that was set beforehand, as do its trends."], "members": [{"member": "TiF2", "ωB97M-V": 7.92}, {"member": "TiF2(OH)", "ωB97M-V": 5.5}, {"member": "TiF2(OH)2", "ωB97M-V": 6.41}]}]}